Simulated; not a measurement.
{"what": "Modifying a surface, as before an etch: added Cl, on bare Pt(111)", "coverage": "12 Cl atoms in the cell, which is 15.0 per nm², or 1 for each (1×1) cell of the unreconstructed face", "series": "The coverage changes, through 1, 3, 4, 6, 9 and 12 in the cell.", "method": "Plane-wave PAW DFT in our DFT code, with a smooth cutoff centred on 570 eV, a shifted 4×4 mesh, a dipole correction, and Gaussian smearing of 0.2 eV, extrapolated to zero. Slabs and gases were relaxed in r²SCAN+rVV10. RPBE and rev-vdW-DF2 are single points on the r²SCAN+rVV10 structures and lattice, and of those only rev-vdW-DF2 has dispersion. The cell keeps the untreated lattice, so a modified layer can be strained. Energies have no zero-point, thermal or spin–orbit terms, and none is a barrier. Each slab's energy had a search for lower electronic states, spin-polarised ones included. Each gas is the lowest of a few shapes, in each functional's own lowest spin, which needn't be the measured ground state.", "starting_surface": "Pt₆₀, over 80.1 Å². The slab was cut from the bulk crystal, with 5 atomic layers. The lowest 2 are held at the bulk's places.", "search": "Basin hopping with short anneals, on the learned potentials PET-MAD-XS and PET-MAD-S (1.6), which have no spin, tried 20,084 structures, with the added atoms on the surface, in its bonds and beneath it. From the lowest, 200 more were tried on another learned potential. The lowest structures on like materials, at a lower coverage (repeated at other sites) and with other added elements were also tried here, first on a learned potential. The surface's own atoms could move, but none was added or lost. A structure didn't count if a molecule had come off, if two like added atoms had bonded, if one lay among the held atoms, or if it stood over 6 Å above the starting top. DFT calculated 18 of them and relaxed 5, with PET-MAD-S choosing the optimiser's steps. The lowest in this cell needn't be the real surface's form, nor one that it can reach.", "known_errors": "This kind's check against measurements passed for structures, and missed for energies and levels. In r²SCAN+rVV10, 25 bond lengths of adatoms on metals, Si and Ge were off by a mean 1.3% (0.03 Å), and the commonest site was right in all 30 layers, though for I on Ni(100) the lowest structure was a rebuilt one, and not the measured overlayer. It overbound H, O, Cl and I on metals by a mean 12% of the bond to the free atom (0.41 eV in 14 cases, against a mark of 8%), and by 28% in the four with a halogen. On those 14, rev-vdW-DF2 erred by 12% and RPBE by 5%. They take the lowest calculated coverage, which can be below the measured one. In r²SCAN+rVV10, eight changes of a work function, ionisation energy or electron affinity were off by a mean 38% (0.51 eV, against a mark of 25%), and 11 of 12 measured signs were right. The largest error was 87% (2.6 eV), for O on diamond, where the search found a rebuilt layer that the real surface needn't have. Against nine measured enthalpies of reactions among main-group gases, the bare electronic energies were off by a mean 2% (0.16 eV) in r²SCAN+rVV10, 8% in RPBE, 5% in rev-vdW-DF2 and 2% in HSE06. Against four of tungsten's fluorides, which also lack spin–orbit coupling, r²SCAN+rVV10 overbound by a mean 7% (0.9 eV). Removal energies haven't been checked against measurements, and aren't etch rates. They can jump by several eV between coverages, with how well the hole heals. Of about 1,600 whose remaining atoms another calculation also reached, a fifth were over 10% lower with the rest in its lowest known form. RPBE's removal energies can be far below the others'. In one test each on Si, TiN and HfO₂, relaxing the slabs in RPBE at its own volume raised them by 1, 5 and 19% (up to 0.65 eV), which closed under a fifth of that difference. A second search, twice as hard and from another seed, ended over 0.05 eV a cell above or below the first in 3 of 78 plain overlayers, and in 33 of 76 rebuilt layers. Those 33 differed by a median 3% of the mean reaction energy (0.04 eV), and four by over 10%. On the same structures and one k-point, VASP differed from our DFT code by a mean 0.7% in both 173 reaction energies (0.01 eV) and 100 removal energies (0.03 eV). Lower structures can still have been missed. A rebuilt layer's shift of levels depends on the structure that its search ended in, which all the methods share. In 76 such layers a second search moved it by a mean 22% (0.24 eV) in r²SCAN+rVV10, and by up to 2 eV, with a change of sign. It moved 78 plain overlayers' shifts by a mean 4%, and seven of those by 0.05 to 0.5 eV.", "doubts": ["Some of these results are doubtful; see the notes after them."], "lowest_structure_in_r²SCAN+rVV10": "Back bonds broken in the cell: 17. Added atoms that lie beneath a neighbour: 5. Atoms other than H, N, O, S and halogens that lie over 1.2 Å from the starting places that they best match: 2 Pt (up to 5.1 Å; 2 lifted by over 1.5 Å, and at most 3.7).", "reaction_energies_eV (negative is downhill)": [{"reaction": "1/2 Cl₂(g) → Cl(surface)", "mean_from_the_starting_surface": {"r²SCAN+rVV10": -1.17, "RPBE": -0.56, "rev-vdW-DF2": -1.0}, "methods_on_its_sign": "they agree", "mean_from_9_to_12_in_the_cell": {"r²SCAN+rVV10": -0.74, "RPBE": -0.23, "rev-vdW-DF2": -0.6}}, {"reaction": "Cl(g) → Cl(surface)", "mean_from_the_starting_surface": {"r²SCAN+rVV10": -2.48, "RPBE": -1.86, "rev-vdW-DF2": -2.41}, "methods_on_its_sign": "they agree"}, {"reaction": "HCl(g) → Cl(surface) + 1/2 H₂(g)", "mean_from_the_starting_surface": {"r²SCAN+rVV10": -0.21, "RPBE": 0.34, "rev-vdW-DF2": -0.14}, "methods_on_its_sign": "they disagree, though the two with dispersion agree"}], "taking_off_an_atom": {"about": "The energy to take one atom of the surface into the gas, alone or with ligands from within 5 Å. PET-MAD-S ranked up to 12 unlike atoms that have enough within that reach, mostly with only their own and the nearest others, and DFT relaxed what the easiest of those left behind. That had no further search, so each value is an upper bound on its reaction's energy in this cell. A lone atom was taken from a modified site. Bonds and moves are net changes, since a like atom can drop into the hole. Only these products were tried.", "from_this_surface": [{"leaves_as": "PtCl₂(g)", "its_unpaired_electrons_in_r²SCAN+rVV10": 2, "energy_eV": {"r²SCAN+rVV10": 2.74, "RPBE": 0.63, "rev-vdW-DF2": 2.46}, "methods_on_the_sign": "they agree", "bonds_cut": {"Pt–Cl": 3}, "its_ligands": "It had 2 of its 2 ligands already.", "atoms_tried": 6, "largest_move_of_the_rest_Å": 1.47}, {"leaves_as": "PtCl₄(g)", "its_unpaired_electrons_in_r²SCAN+rVV10": 2, "energy_eV": {"r²SCAN+rVV10": 2.08, "RPBE": 0.26, "rev-vdW-DF2": 1.82}, "methods_on_the_sign": "they agree", "bonds_cut": {"Pt–Cl": 4}, "net_bonds_gained_by_the_rest": {"Pt–Pt": 1, "Pt–Cl": 2}, "its_ligands": "It had 4 of its 4 ligands already.", "atoms_tried": 6, "largest_move_of_the_rest_Å": 1.69}], "from_the_starting_surface": [{"leaves_as": "Pt(g)", "its_unpaired_electrons_in_r²SCAN+rVV10": 2, "energy_eV": {"r²SCAN+rVV10": 7.4, "RPBE": 5.82, "rev-vdW-DF2": 7.03}, "methods_on_the_sign": "they agree", "bonds_cut": {"Pt–Pt": 9}, "atoms_tried": 1, "largest_move_of_the_rest_Å": 0.11, "doubts": ["Some of these results are doubtful; see the notes after them."], "notes_on_the_results": {"doubts": ["It's magnetic in r²SCAN+rVV10 (11.0 μB over all atoms) but hardly or not at all in RPBE, so that may be r²SCAN's known excess of magnetism."]}}]}, "the_modified_layer": {"about": "All in r²SCAN+rVV10, as means over each group. For the surface's own atoms, two numbers are the values before and after the modification. Bonds are judged by distance. A back bond joins two of the starting surface's atoms, other than H and terminal groups, and counts as broken once it's 25% longer or another atom has gone into it. ICOHP (more negative for a stronger covalent bond, and not a bond energy) and the bond order ICOBI come from our DFT code's own, still provisional projection, and compare only between bonds of the same elements. Bader's charges are left out where their basins are in doubt. Löwdin's depend on the projection, and show only trends.", "added_atoms": [{"atoms": "5 Cl, bonded to 2 Pt, with at least one of those over 0.6 Å above it", "height_over_those_Å": 0.52, "Bader_charge_e": -0.28, "Löwdin_charge_e": -0.17, "Cl–Pt": {"length_Å": 2.334, "range_Å": [2.27, 2.38], "ICOHP_eV": -2.61, "ICOBI": 0.38}}, {"atoms": "3 Cl, bonded to 2 Pt", "height_over_those_Å": 1.66, "Bader_charge_e": -0.26, "Löwdin_charge_e": -0.16, "Cl–Pt": {"length_Å": 2.35, "range_Å": [2.32, 2.37], "ICOHP_eV": -2.53, "ICOBI": 0.38}}, {"atoms": "3 Cl, bonded to 1 Pt", "height_over_those_Å": 1.23, "Bader_charge_e": -0.34, "Löwdin_charge_e": -0.31, "Cl–Pt": {"length_Å": 2.279, "ICOHP_eV": -3.3, "ICOBI": 0.58}}, {"atoms": "1 Cl, bonded to 3 Pt", "height_over_those_Å": 0.99, "Bader_charge_e": -0.32, "Löwdin_charge_e": -0.24, "Cl–Pt": {"length_Å": 2.499, "range_Å": [2.39, 2.58], "ICOHP_eV": -1.54, "ICOBI": 0.21}}], "lowest_and_highest_added_atom_over_the_starting_top_Å": [0.27, 5.18], "mean_distance_to_the_nearest_like_added_atom_Å": {"Cl": 3.17}, "the_surface's_atoms": [{"atoms": "10 Pt, bonded to 1 Cl of the added atoms", "rise_Å": -0.01, "Bader_charge_e": [-0.04, 0.15], "change_of_Löwdin_charge_e": 0.16, "size_of_the_Hirshfeld_moment_μB": [0.19, 0], "back_bonds_an_atom": {"before": 9.3, "kept": 8.3, "broken": 1.0}, "kept_back_bonds": {"to": "Pt", "length_Å": [2.782, 2.777], "ICOHP_eV": [-1.07, -1.06], "ICOBI": [0.178, 0.173]}}, {"atoms": "1 Pt, bonded to 2 Cl of the added atoms", "rise_Å": 0.14, "Bader_charge_e": [-0.06, 0.21], "change_of_Löwdin_charge_e": 0.21, "size_of_the_Hirshfeld_moment_μB": [0.18, 0], "back_bonds_an_atom": {"before": 9.0, "kept": 7.0, "broken": 2.0}, "kept_back_bonds": {"to": "Pt", "length_Å": [2.784, 2.786], "ICOHP_eV": [-1.06, -1.07], "ICOBI": [0.179, 0.177]}}, {"atoms": "1 lifted Pt, bonded to 4 Cl of the added atoms", "rise_Å": 3.43, "Bader_charge_e": [-0.06, 0.7], "change_of_Löwdin_charge_e": 0.51, "size_of_the_Hirshfeld_moment_μB": [0.18, 0], "back_bonds_an_atom": {"before": 9.0, "kept": 0.0, "broken": 9.0}}, {"atoms": "1 lifted Pt, bonded to 6 Cl of the added atoms", "rise_Å": 3.68, "Bader_charge_e": [-0.06, 1.03], "change_of_Löwdin_charge_e": 0.92, "size_of_the_Hirshfeld_moment_μB": [0.18, 0], "back_bonds_an_atom": {"before": 9.0, "kept": 0.0, "broken": 9.0}}], "broken_back_bonds_in_the_cell": 17, "the_cell's_net_and_summed_absolute_moments_μB": {"before": [14.55, 14.5]}}, "levels_eV": {"work_function_before_and_after": {"r²SCAN+rVV10": [5.79, 7.1], "RPBE": [5.5, 6.77], "rev-vdW-DF2": [5.93, 7.01]}, "its_change": {"r²SCAN+rVV10": 1.31, "RPBE": 1.27, "rev-vdW-DF2": 1.08}}, "other_structures": {"others_that_r²SCAN+rVV10_relaxed_to_within_0.01_to_0.2_eV_a_cell": 4, "some_with_other_sites_or_bonds (which needn't be the next lowest)": [{"r²SCAN+rVV10_energy_above_this_one_eV_a_cell": 0.14, "added_atoms": "4 Cl bonded to 1 Pt; 4 Cl bonded to 2 Pt; 2 Cl bonded to 2 Pt, with at least one of those over 0.6 Å above it; 1 Cl bonded to 3 Pt; 1 Cl bonded to 3 Pt, with at least one of those over 0.6 Å above it. Broken bonds of the surface's own: 16."}]}, "structure": {"about": "Relaxed in r²SCAN+rVV10, in Cartesian Å, and without its 36 deepest atoms.", "cell": [[9.615, 0.0, 0.0], [-4.807, 8.327, 0.0], [0.0, 0.0, 29.0]], "added": ["Cl 4.85 5.73 16.23", "Cl -1.80 7.11 15.96", "Cl 0.30 0.69 15.90", "Cl 2.22 3.28 15.42", "Cl 3.86 6.94 13.50", "Cl -3.01 5.29 13.48", "Cl 8.09 1.76 13.39", "Cl 2.23 0.27 13.31", "Cl 0.16 4.46 13.30", "Cl 0.65 7.52 12.87", "Cl 4.83 2.67 12.72", "Cl 2.82 4.90 11.32"], "others": ["Pt -3.74 7.12 14.73", "Pt 0.32 2.52 14.47", "Pt 4.15 7.11 11.19", "Pt -3.08 5.64 11.16", "Pt -0.78 1.50 11.14", "Pt -0.67 4.21 11.09", "Pt 1.69 0.10 11.08", "Pt -0.64 6.90 10.98", "Pt 6.41 2.93 10.97", "Pt 6.50 0.05 10.95", "Pt 1.67 2.85 10.91", "Pt 4.01 1.45 10.89", "Pt 3.18 5.52 8.89", "Pt -4.01 6.96 8.88", "Pt -1.62 5.61 8.85", "Pt -1.62 2.86 8.84", "Pt 5.55 4.23 8.82", "Pt 8.03 0.02 8.82", "Pt 0.78 1.41 8.81", "Pt 3.25 0.04 8.76", "Pt 0.86 6.92 8.75", "Pt 0.78 4.21 8.73", "Pt 5.66 1.42 8.69", "Pt 3.22 2.81 8.68"]}, "second_search": {"method": "A random sample of series was searched again, twice as hard and from another seed, with the same DFT. The rest of this record is the first search's.", "lowest_structure_in_r²SCAN+rVV10": "Back bonds broken in the cell: 18. Added atoms that lie beneath a neighbour: 3. Atoms other than H, N, O, S and halogens that lie over 1.2 Å from the starting places that they best match: 2 Pt (up to 6.7 Å; 2 lifted by over 1.5 Å, and at most 5.1).", "mean_energy_of 1/2 Cl₂(g) → Cl(surface), eV": {"r²SCAN+rVV10": -1.17, "RPBE": -0.64, "rev-vdW-DF2": -1.0}, "change_of_the_work_function_eV": {"r²SCAN+rVV10": 1.13, "RPBE": 1.09, "rev-vdW-DF2": 0.9}}, "notes_on_the_results": {"doubts": ["Of the starting surface: It's magnetic in r²SCAN+rVV10 (14.5 μB over all atoms) but hardly or not at all in RPBE, so that may be r²SCAN's known excess of magnetism."]}, "run_times": ["r²SCAN+rVV10 relaxation of the starting surface in our DFT code, with other functionals' single points (60 atoms): 2,117 s on 16 vCPUs (AMD EPYC).", "r²SCAN+rVV10 relaxations of a gas in our DFT code, with other functionals' single points, 7 runs (1 to 5 atoms): 29 to 3,098 s each on 8 vCPUs (AMD EPYC, Intel Xeon).", "relaxations with the treatment undone, on the learned potential PET-MAD-S (1.6): 30 s on 32 vCPUs (AMD EPYC).", "r²SCAN+rVV10 relaxations of the surfaces that products leave behind, in our DFT code, with other functionals' single points, 2 runs (59 to 69 atoms): 1,170 to 1,864 s each on 32 vCPUs (AMD EPYC).", "basin hopping on the learned potentials PET-MAD-XS and PET-MAD-S (1.6), 4 runs (72 atoms): 1,437 to 3,527 s each on 16 vCPUs (AMD EPYC).", "random changes to structures, with no calculation, 2 runs: 7 to 9 s each on 4 vCPUs (AMD EPYC, Intel Xeon).", "relaxations with a learned potential, and not DFT, 6 runs (72 atoms): 1 to 25 s each on one shared H100.", "r²SCAN+rVV10 relaxations of a coverage's candidates in our DFT code, with other functionals' single points, 2 runs (72 atoms): 4,953 to 11,484 s each on 32 vCPUs (AMD EPYC)."]}